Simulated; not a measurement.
{"material": "amorphous Hf₆₀Nb₂₆Zr₈Ge₆ oxide", "family": "optical oxide films and glasses", "design": {"base": "Hf", "second": "Zr", "second_percent": 8, "third": "Ge", "third_percent": 6, "fourth": "Nb", "fourth_percent": 26}, "nominal_atomic_percent": {"Ge": 1.92, "Hf": 19.17, "Nb": 8.31, "O": 68.05, "Zr": 2.56}, "method": "One cell of this glass, which learned potentials quenched from the melt and DFT then relaxed. One cell's values scatter about the glass's. Springs kept the hot anions from pairing. So fast a quench leaves more disorder than a real glass has, and the composition may really crystallise or unmix. VASP then calculated the cells in r²SCAN+rVV10 at one k-point, without spin. A cell counts as relaxed if no force is over 0.15 eV/Å. A learned potential proposes how the ions follow a strain or a field, and directions in which it slides are pinned. That can leave one cell's modulus a fifth too high. The moduli are Voigt's averages, an upper bound. Neighbours are counted within 1.32 times the cation's usual distance to its three nearest anions, and their means are over the cations. The mean bond length averages each kind of bond's median. The formation energy is from the elements' crystals and molecules, whose runs had their own cutoff and k-meshes, with no correction. The electrons' responses are plain r²SCAN's. The spectrum is of independent electrons on a finer mesh, with the empty bands raised by HSE06's shift. Tauc's line is fitted where α is 30,000 to 200,000 per cm, and no gap is given where it ends well below the cells' lowest transitions. The index is at 633 nm, from ε∞ in a finite field, with that spectrum's dispersion.", "check_against_measurements": {"summary": "Against measurements on dense films and bulk glasses of oxides and oxynitrides, this method's mean error, and its root-mean-square error in a change, were: density 1% low and 5% (45 cases); Young's modulus 18% low and 21% (29 cases); index 1% high and 3% (34 cases); dielectric constant κ 3% low and 37% (76 cases); Tauc gap 13% low and 23% (31 cases, and 1 with no value). Over amorphous materials of all sorts, they were 1% high and 2% for 50 bond lengths, and 1% high and 13% for 53 coordination numbers. No formation energy or thermal conductivity was compared.", "properties": {"density": {"bar": "met", "least_change_taken_as_resolved": "12%"}, "Young's modulus": {"bar": "missed, with an error in a change of 21% (23% among films), against a bar of 11% and 64% for predicting no change", "least_change_taken_as_resolved": "26%"}, "refractive index": {"bar": "missed, with an error in a change of 4.1% among films, against a bar of 3.5% and 19% for predicting no change", "least_change_taken_as_resolved": "7%"}, "dielectric constant κ": {"bar": "missed, with an error in a change of 37% (45% among films), against a bar of 15% and 90% for predicting no change", "least_change_taken_as_resolved": "57%"}, "Tauc gap": {"bar": "missed, with an error in a change of 23%, against a bar of 9% and 39% for predicting no change", "least_change_taken_as_resolved": "26%"}, "mean bond length": {"bar": "missed, with an error in a change of 2.7% among films, against a bar of 2% and 22% for predicting no change", "least_change_taken_as_resolved": "4%"}, "mean coordination number": {"bar": "missed, with an error in a change of 13% (15% among films), against a bar of 10% and 69% for predicting no change", "least_change_taken_as_resolved": "17%"}}}, "atoms_in_the_cell": {"Ge": 1, "Hf": 19, "Nb": 10, "O": 69, "Zr": 2}, "density_g_per_cm3": 7.786, "youngs_modulus_gpa": 143.934, "mean_coordination": 6.344, "mean_bond_length_angstrom": 2.074, "formation_energy_ev_per_atom": -3.386, "bulk_modulus_gpa": 131.294, "shear_modulus_gpa": 54.633, "failures": [], "structure_from_the_learned_potential": {"cubic_cell_side_angstrom": 10.682, "positions_angstrom": {"Ge": [[7.404, 5.712, 3.114]], "Hf": [[2.062, 2.433, 1.24], [7.293, 9.225, 3.539], [5.496, 4.911, 6.867], [5.884, 2.501, 9.177], [2.884, 0.208, 8.151], [1.383, 5.657, 6.746], [4.665, 8.342, 1.19], [10.393, 7.567, 4.184], [9.787, 6.447, 8.938], [6.159, 9.99, 8.908], [3.93, 7.479, 8.459], [9.597, 4.222, 0.698], [4.559, 3.794, 3.471], [4.172, 6.954, 4.134], [8.251, 0.938, 7.209], [8.739, 4.034, 6.372], [5.758, 1.545, 5.322], [1.69, 6.54, 1.081], [0.603, 9.989, 10.459]], "Nb": [[5.55, 1.026, 2.092], [3.257, 4.493, 9.16], [0.168, 10.444, 2.973], [10.185, 9.116, 7.536], [2.118, 1.898, 5.318], [6.827, 5.736, 10.18], [8.265, 0.581, 0.353], [2.396, 9.209, 5.386], [7.239, 7.627, 6.866], [0.913, 4.43, 3.736]], "O": [[7.148, 9.741, 10.599], [0.006, 5.892, 0.024], [1.555, 8.42, 0.494], [0.196, 5.776, 5.08], [1.714, 1.724, 7.308], [5.866, 0.088, 4.0], [1.574, 4.153, 8.462], [5.636, 5.512, 3.161], [9.833, 0.762, 9.723], [6.001, 7.018, 0.494], [9.944, 0.076, 6.679], [5.911, 4.08, 10.372], [6.917, 3.409, 7.611], [9.365, 9.304, 3.68], [1.745, 3.786, 5.621], [5.373, 6.701, 5.778], [3.141, 5.106, 3.939], [7.44, 1.135, 9.126], [9.831, 1.151, 3.53], [3.138, 8.917, 7.288], [10.038, 3.317, 4.955], [7.808, 1.977, 5.444], [4.381, 8.881, 9.864], [4.461, 10.294, 1.635], [3.771, 8.981, 4.245], [7.437, 5.692, 6.638], [1.122, 9.848, 8.405], [3.057, 6.225, 10.053], [3.246, 3.204, 10.442], [1.164, 8.821, 3.482], [7.451, 0.171, 2.198], [0.404, 3.016, 0.031], [8.575, 4.765, 9.743], [2.515, 7.187, 5.395], [1.87, 0.982, 9.862], [3.379, 5.695, 7.369], [1.323, 0.494, 1.596], [4.412, 3.411, 8.018], [8.299, 7.153, 3.542], [7.929, 4.52, 4.295], [6.188, 0.565, 6.971], [3.278, 0.332, 6.127], [8.017, 9.569, 7.838], [1.593, 2.586, 3.414], [0.923, 7.024, 8.087], [7.85, 5.279, 1.45], [4.658, 0.761, 9.005], [10.081, 5.057, 7.438], [9.991, 4.061, 2.668], [5.37, 5.914, 8.751], [5.4, 3.685, 5.334], [7.745, 6.977, 8.961], [8.651, 2.364, 1.21], [4.047, 2.365, 2.034], [6.256, 1.541, 0.458], [3.413, 7.128, 2.096], [0.585, 6.366, 2.781], [1.802, 4.423, 1.787], [9.198, 7.522, 6.894], [1.347, 0.254, 4.626], [5.707, 8.354, 7.806], [9.737, 10.163, 1.196], [7.194, 8.807, 5.462], [3.835, 2.102, 4.591], [5.8, 8.121, 2.88], [9.964, 8.547, 9.418], [6.34, 2.53, 3.263], [0.496, 8.595, 5.88], [9.454, 2.535, 7.673]], "Zr": [[8.576, 2.677, 3.473], [0.408, 2.238, 8.832]]}}, "structure_relaxed_by_dft": {"cubic_cell_side_angstrom": 10.66, "positions_angstrom": {"Ge": [[7.375, 5.699, 3.116]], "Hf": [[2.058, 2.411, 1.215], [7.277, 9.218, 3.529], [5.492, 4.888, 6.846], [5.862, 2.473, 9.164], [2.886, 0.201, 8.141], [1.391, 5.632, 6.74], [4.632, 8.338, 1.184], [10.371, 7.544, 4.182], [9.774, 6.438, 8.916], [6.149, 9.946, 8.899], [3.896, 7.455, 8.434], [9.575, 4.22, 0.693], [4.526, 3.782, 3.449], [4.145, 6.933, 4.121], [8.23, 0.946, 7.198], [8.73, 4.026, 6.358], [5.725, 1.547, 5.337], [1.697, 6.507, 1.078], [0.605, 9.965, 10.435]], "Nb": [[5.537, 1.025, 2.096], [3.302, 4.476, 9.154], [0.172, 10.419, 2.973], [10.147, 9.112, 7.523], [2.109, 1.891, 5.308], [6.805, 5.728, 10.164], [8.263, 0.586, 0.343], [2.391, 9.193, 5.379], [7.214, 7.604, 6.851], [0.905, 4.426, 3.729]], "O": [[7.116, 9.724, 10.611], [0.005, 5.882, 0.034], [1.58, 8.401, 0.485], [0.181, 5.766, 5.085], [1.716, 1.713, 7.289], [5.843, 0.093, 4.005], [1.599, 4.143, 8.467], [5.603, 5.505, 3.158], [9.815, 0.753, 9.679], [5.976, 7.017, 0.486], [9.924, 0.093, 6.653], [5.85, 4.088, 10.334], [6.909, 3.393, 7.591], [9.35, 9.284, 3.645], [1.756, 3.787, 5.618], [5.386, 6.689, 5.756], [3.101, 5.098, 3.927], [7.435, 1.133, 9.12], [9.82, 1.159, 3.524], [3.133, 8.916, 7.276], [10.038, 3.301, 4.946], [7.784, 1.969, 5.431], [4.366, 8.863, 9.83], [4.428, 10.288, 1.623], [3.756, 8.965, 4.228], [7.438, 5.674, 6.631], [1.112, 9.842, 8.375], [3.062, 6.206, 10.046], [3.268, 3.157, 10.403], [1.162, 8.792, 3.468], [7.449, 0.214, 2.223], [0.397, 3.008, 0.03], [8.553, 4.768, 9.71], [2.501, 7.166, 5.394], [1.871, 0.982, 9.839], [3.393, 5.67, 7.347], [1.307, 0.487, 1.579], [4.41, 3.38, 7.976], [8.275, 7.141, 3.543], [7.918, 4.503, 4.293], [6.17, 0.565, 6.984], [3.296, 0.347, 6.113], [8.003, 9.549, 7.837], [1.591, 2.58, 3.403], [0.967, 6.999, 8.099], [7.822, 5.265, 1.443], [4.656, 0.747, 9.001], [10.083, 5.037, 7.432], [9.963, 4.055, 2.659], [5.348, 5.894, 8.725], [5.384, 3.679, 5.312], [7.714, 6.978, 8.939], [8.631, 2.36, 1.183], [4.02, 2.349, 2.036], [6.237, 1.563, 0.461], [3.401, 7.108, 2.108], [0.585, 6.344, 2.782], [1.822, 4.407, 1.754], [9.196, 7.494, 6.898], [1.344, 0.242, 4.624], [5.678, 8.327, 7.776], [9.713, 10.125, 1.179], [7.228, 8.809, 5.458], [3.819, 2.109, 4.578], [5.783, 8.116, 2.866], [9.942, 8.524, 9.398], [6.306, 2.542, 3.252], [0.491, 8.584, 5.869], [9.433, 2.535, 7.657]], "Zr": [[8.545, 2.655, 3.463], [0.418, 2.259, 8.798]]}}, "run_times": ["melt and quench on the learned potential PET-MAD-S 1.6 (with VASP's single points, to correct its pressure), 6 runs (97 to 101 atoms): 7,097 to 10,020 s each on 4 vCPUs (AMD EPYC).", "r²SCAN+rVV10 relaxation in VASP, 6 runs (97 to 101 atoms): 613 to 4,834 s each on 16 vCPUs (AMD EPYC).", "r²SCAN response to a field in VASP, 4 runs (97 to 100 atoms): 2,394 to 2,616 s each on 16 vCPUs (AMD EPYC).", "r²SCAN+rVV10 force constants in VASP, 4 runs (97 to 100 atoms): 1,279 to 1,652 s each on 16 vCPUs (AMD EPYC, Intel Xeon).", "r²SCAN+rVV10 elastic constants in VASP, 6 runs (97 to 101 atoms): 1,692 to 5,293 s each on 16 vCPUs (AMD EPYC, Intel Xeon).", "HSE06 levels in VASP, 4 runs (97 to 100 atoms): 280 to 407 s each on 16 vCPUs (AMD EPYC).", "r²SCAN optical spectrum in VASP, 4 runs (97 to 100 atoms): 691 to 1,100 s each on 16 vCPUs (AMD EPYC)."]}